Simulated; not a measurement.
{"formula": "AgInO2", "space_group": "R-3m", "property": "point defect", "of": {"defect": "Ni on In's site"}, "method": {"name": "DD-RSH-CAM supercell at one k-point, with the atoms held where r²SCAN left them after a search in PBEsol, and corrected for its size", "program": "VASP 6.6.1, with our DFT code for the band gap and the permittivities, and pydefect 0.10.1 for the correction", "known_error": "Only four levels of V to Ni in semiconductors were checked, which were 0.5 eV from measured ones on average and up to 1.2."}, "notes": ["Charges from +1 to −3 were calculated, in a supercell of 64 atoms whose images lie 9.9 Å apart. There, at one k-point, VASP relaxed 20 defect structures with PBEsol, and then, with r²SCAN, the best at each charge that the defect held. A relaxation stops, often at its first step in the second functional, once it is predicted to gain under 4 meV more in the first or 8 meV in the second, and that gain is counted. One that runs out of steps may have up to 50 meV left. The size correction (after Kumagai and Oba) uses a static permittivity of 7.4 to 9.0 by axis.", "Where Ni has a partly filled d or f shell, its levels are less sure, since its structures and spins are r²SCAN's, and a hybrid too can misplace such a shell.", "Only the nearest neighbours are listed, so longer bonds may be left out.", "In our tests on nine oxides of Zn, Cd or main-group metals, DD-RSH-CAM's gap was always wider than the measured one, by 0.7 eV on average. So this gap may be too wide, and levels may lie nearer one edge or both than is given.", "The remaining notes are on the crystal's structure and ground state.", "r²SCAN puts Cu's and Ag's filled d levels too high, so such a compound's gap is typically 0.8 to 1.5 eV too narrow, and can close."], "structure": {"cell": {"a": 3.284, "c": 18.951}, "sites": [["Ag", "3a", 0, 0, 0], ["In", "3b", 0, 0, 0.5], ["O", "6c", 0, 0, 0.11]], "relaxed_in": "r²SCAN", "starting_structure": "a measured one from the Crystallography Open Database"}, "values": {"host_band_gap_eV": 2.36, "stable_charges": [0, -1], "transition_levels": [{"charges": "0/-1", "above_valence_band_eV": 0.51, "below_conduction_band_eV": 1.85}]}, "ground_state": {"method": "r²SCAN", "program": "our DFT code", "energy_above_hull_meV_per_atom": 0, "magnetic_order": "none"}, "notes_on_the_results": {"notes": ["VASP then ran DD-RSH-CAM on three of the defect's structures and on the perfect cell, with the atoms held. Those are the states that were stable in r²SCAN or might become so, and the hybrid hasn't tested any other charge. The valence-band top is the perfect cell's highest level, moved by r²SCAN's step from its k-point to the true top, and the gap of 2.4 eV is DD-RSH-CAM's by our DFT code. DD-RSH-CAM's share of exact exchange falls from 100% at short range to 20% at long range, which is the inverse of the crystal's electronic permittivity, and is half way between at 0.3 Å.", "As the Fermi level rises through the gap, the defect's charge goes from 0 to −1. (0/−1) lies 0.51 eV above the valence-band top and 1.85 eV below the conduction-band bottom. No positive state was found to be stable in the gap.", "Counting from the valence-band top, the study from r²SCAN's energies, in HSE06's gap of 1.6 eV, has (+1/0) at 0.74 eV; (0/−1) at 1.21 eV. That puts (+1/0) 0.88 eV and (0/−1) 0.41 eV below HSE06's conduction-band bottom.", "At a charge of −1, with two unpaired electrons and 92% of the atoms' spin on one Ni, it has 6 O at 2.10 Å, where In had 6 O at 2.18 Å. At a charge of 0, with one unpaired electron and 66% of the atoms' spin on one Ni, it has 6 O at 1.95 to 2.13 Å, where In had 6 O at 2.18 Å."]}, "run_times": {"this_property": ["Our DFT code, r²SCAN DFPT permittivity and Born charges with their ground state (4 atoms, 256 k-points, 256-point k-mesh for the field's response in a reduced basis): 2.1 min on 4 vCPUs (Intel Xeon).", "Our DFT code, RPA@r²SCAN dielectric matrix at one q-point with its ground state (4 atoms, 16 k-points, 530 empty bands, 150 eV screening cutoff): 2 s on 4 vCPUs (AMD EPYC).", "Our DFT code, DD-RSH-CAM single point (4 atoms, 256 k-points): 11 s on 16 vCPUs (AMD EPYC).", "Our DFT code, DD-RSH-CAM's screened stand-in single point with band energies (4 atoms, 256 k-points, bands at 3 k-points): 25 s on 16 vCPUs (AMD EPYC).", "Our DFT code, r²SCAN single point (4 atoms, 196 k-points): 3 s on 4 vCPUs (AMD EPYC).", "Our DFT code, HSE06 single point with band energies (4 atoms, 256 k-points, bands at 3 k-points): 82 s on 16 vCPUs (Intel Xeon).", "Our DFT code, r²SCAN single point with band energies (4 atoms, 432 k-points, bands at 4 k-points): 4 s on 4 vCPUs (Intel Xeon).", "Our DFT code, r²SCAN DFPT Γ-point phonons, permittivity and Born charges with their ground state (4 atoms, 256 k-points, 256-point k-mesh for the field's response in a reduced basis): 5.4 min on 4 vCPUs (Intel Xeon).", "pydefect, finite-size charge corrections, 21 runs: 2 to 3 s each on 4 vCPUs (AMD EPYC), summing to 52 s.", "Its runs, timed or not, include those on the perfect crystal, and the semilocal search for the defect's structures."]}}